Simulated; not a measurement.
{"formula": "TiZn2", "space_group": "Fd-3m", "property": "Bader charges", "method": {"name": "r²SCAN, with Bader's analysis of the density", "program": "our DFT code", "known_error": "In our tests on over 100 crystals, our DFT code's and VASP's mean charges of an element differed by 0.01 e in the median, and by about 0.3 e at most, in perchlorates, where our DFT code's match a calculation with all the electrons."}, "notes": ["A Bader charge is not an oxidation state: in a salt it's usually smaller, and in an alloy it also counts how the atoms share the space.", "Our own script averages the atoms' charges, and gives any maximum of the density on a bond between two like atoms of a non-metal or metalloid to those atoms.", "Electrons between the atoms, as in an electride, count as an atom's unless the density has a maximum there.", "The remaining notes are on the crystal's structure and ground state.", "r²SCAN can give a metal moments that are too large, or that the real one lacks, and can choose the wrong order."], "structure": {"origin_choice": 2, "cell": {"a": 7.077}, "sites": [["Ti", "8a", 0.125, 0.125, 0.125], ["Zn", "16d", 0.5, 0.5, 0.5]], "relaxed_in": "r²SCAN", "starting_structure": "a calculated one from the Open Quantum Materials Database"}, "values": {"mean_charges_e": {"Ti": 1.1, "Zn": -0.55}, "mean_basin_volumes_Å3": {"Ti": 12.8, "Zn": 15.7}}, "ground_state": {"method": "r²SCAN", "program": "our DFT code", "energy_above_hull_meV_per_atom": 0, "magnetic_order": "ferromagnetic"}, "run_times": {"this_property": ["Our DFT code, r²SCAN single point with Bader charges (6 atoms, 1,024 k-points, spin-polarised): 22 s on 4 vCPUs (AMD EPYC)."]}}